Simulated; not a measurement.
{"formula": "ZnAu2F8", "space_group": "C2/m", "property": "electric field gradients and quadrupole couplings", "method": {"name": "r²SCAN+rVV10", "program": "dft", "known_error": "These runs use's own PAW data, which differ from the ground state's."}, "notes": ["The gradients are for atoms at rest. Vzz is the tensor's principal value of largest size. A coupling is the size of eQVzz/h, for the isotope's tabulated quadrupole moment Q (Stone, IAEA, INDC(NDS)-0833, 2021). A site's number counts its element's sites in the structure's order.", "Spin–orbit coupling is left out, which can move the gradients at and beside Au. In our tests it moved some heavy elements' by next to nothing, and Bi's in Bi₂Se₃ by over half.", "The remaining notes are on the crystal's structure and ground state.", "In our tests on compounds of Rh, Ir, Pd, Pt or Au with oxygen or a halogen, the gap in r²SCAN+rVV10 was typically 30 to 50% narrower than HSE06's, which may itself be too wide."], "values": {"sites": {"Zn": {"Vzz_1e21_V_per_m2": -4.42, "asymmetry": 0.72, "isotope": "67Zn", "quadrupole_coupling_size_MHz": 13.0, "highest_NQR_line_MHz": 3.61}, "Au": {"Vzz_1e21_V_per_m2": -31.1, "asymmetry": 0.04, "Vzz_axis": "at 90° to its shortest bond (to F)", "isotope": "197Au", "quadrupole_coupling_size_MHz": 411, "highest_NQR_line_MHz": 206}, "F1": {"Vzz_1e21_V_per_m2": 20.6, "asymmetry": 0.27}, "F2": {"Vzz_1e21_V_per_m2": 25.1, "asymmetry": 0.07}, "F3": {"Vzz_1e21_V_per_m2": 21.3, "asymmetry": 0.29}}}, "structure": {"cell": {"a": 8.926, "b": 6.418, "c": 5.261, "beta": 101.42}, "sites": [["Zn", "2a", 0, 0, 0], ["Au", "4i", 0.3456, 0, 0.7424], ["F", "4i", 0.1254, 0, 0.7337], ["F", "4i", 0.4394, 0, 0.2512], ["F", "8j", 0.1495, 0.1972, 0.2386]], "relaxed_in": "r²SCAN+rVV10", "starting_structure": "a calculated one from the Alexandria database"}, "ground_state": {"method": "r²SCAN+rVV10", "program": "dft", "energy_above_hull_meV_per_atom": 19, "magnetic_order": "none"}, "notes_on_the_results": {"notes": ["By Löwdin's projections in the DFT code, Au's d orbitals hold 8.82 electrons, and dxy + dx²−y² − (dxz + dyz)/2 − dz² is −0.93, with z along the axis of Vzz. These counts move charge from anions to cations, so they compare only between sites with like neighbours, and to about 0.03 electron. A positive imbalance makes Vzz more positive, but uneven p orbitals, which aren't counted, often outweigh it.", "The gradient at Au is less sure than the known error says. Those of linear gold(I) were 11 to 38% too small, and those of square-planar gold(III) up to 1.9 mm/s off, most of all where the measured one is near zero.", "The remaining notes are on the crystal's structure and ground state.", "The crystal lies 19 meV per atom above another structure of this formula, a measured one (COD 1510406) in space group P2_1/c."]}, "run_times": {"this_property": ["r²SCAN+rVV10 single point with electric field gradients (11 atoms, 288 k-points): 13 s on 4 vCPUs (Intel Xeon).", "r²SCAN+rVV10 single point (11 atoms, 288 k-points): 11 s on 16 vCPUs (AMD EPYC).", "Together these used 3.8 vCPU-minutes."]}}